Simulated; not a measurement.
{"formula": "NaPu5Cl12", "space_group": "C2/m", "property": "electric field gradients and quadrupole couplings", "method": {"name": "r²SCAN+rVV10", "program": "dft", "known_error": "In our tests on 74 crystals, none a known magnet or with a U, 83 quadrupole couplings lay typically 10% from the measured ones, but small ones can be far off, and in four salts with nearly degenerate d orbitals Fe's Mössbauer splittings were mostly 1.6 to 3 times too large."}, "notes": ["The gradients are for atoms at rest. Vzz is the tensor's principal value of largest size. A coupling is the size of eQVzz/h, for the isotope's tabulated quadrupole moment Q (Stone, IAEA, INDC(NDS)-0833, 2021). A site's number counts its element's sites in the structure's order.", "Spin–orbit coupling is left out, which can move the gradients at and beside Pu. In our tests it moved some heavy elements' by next to nothing, and Bi's in Bi₂Se₃ by over half.", "The gradients are those of the magnetic state, whose order, uneven filling of the orbitals or slight distortion can give a site a gradient or an asymmetry that the structure's symmetry forbids. Where it makes a site's atoms differ, the largest is given. An NQR line leaves out the hyperfine field of that order, which would split it.", "The remaining notes are on the crystal's structure and ground state.", "A partly filled 5f shell has several states in r²SCAN, and a calculation can end in one that is up to 0.1 eV per atom above the lowest, with another gap and another ranking of the magnetic orders. In our tests, r²SCAN's volumes for metals with moments on plutonium ran from 6% too small to 10% too large. In our tests, r²SCAN put plutonium's dihalides, Pu₂Cl₅ and Pu₂Br₅ 50 to 150 meV per atom below mixtures of the metal and the trihalide. That is doubtful, since a study of the phase diagram of Pu and PuCl₃ found no lower chloride (Los Alamos report LADC-5728).", "The ground state's moments on plutonium are the spins alone, without the orbital moments that spin–orbit coupling brings. The real moments on plutonium, and their order, may be quite different, and in many such metals they vanish.", "DFT can miss strong correlation in the 5f bands of plutonium, so the real states at the Fermi level may be quite different.", "Without a U, r²SCAN+rVV10 can turn an insulating oxide or halide with moments into a metal.", "r²SCAN+rVV10 can give a metal moments that are too large, or that the real one lacks, and can choose the wrong order."], "caution": "Some of these results are doubtful; see the notes after them.", "values": {"sites": {"Na": {"Vzz_1e21_V_per_m2": 0.73, "asymmetry": 0.05, "isotope": "23Na", "quadrupole_coupling_size_MHz": 1.82, "highest_NQR_line_MHz": 0.912}, "Pu1": {"Vzz_1e21_V_per_m2": null}, "Pu2": {"Vzz_1e21_V_per_m2": null}, "Pu3": {"Vzz_1e21_V_per_m2": null}, "Cl1": {"Vzz_1e21_V_per_m2": -3.3, "asymmetry": 0.22, "Vzz_axis": "at 70° to its shortest bond (to Pu)", "isotope": "35Cl", "quadrupole_coupling_size_MHz": 6.53, "highest_NQR_line_MHz": 3.29}, "Cl2": {"Vzz_1e21_V_per_m2": -2.24, "asymmetry": 0.13, "Vzz_axis": "towards a neighbouring Na", "isotope": "35Cl", "quadrupole_coupling_size_MHz": 4.43, "highest_NQR_line_MHz": 2.22}, "Cl3": {"Vzz_1e21_V_per_m2": -3.17, "asymmetry": 0.16, "Vzz_axis": "at 66° to its shortest bond (to Pu)", "isotope": "35Cl", "quadrupole_coupling_size_MHz": 6.27, "highest_NQR_line_MHz": 3.15}, "Cl4": {"Vzz_1e21_V_per_m2": -2.1, "asymmetry": 0.15, "Vzz_axis": "towards a neighbouring Na", "isotope": "35Cl", "quadrupole_coupling_size_MHz": 4.16, "highest_NQR_line_MHz": 2.09}}}, "structure": {"cell": {"a": 8.082, "b": 13.917, "c": 8.774, "beta": 108.01}, "sites": [["Na", "2a", 0, 0, 0], ["Pu", "2d", 0, 0.5, 0.5], ["Pu", "4g", 0, 0.3331, 0], ["Pu", "4h", 0, 0.1672, 0.5], ["Cl", "4i", 0.2085, 0, 0.6249], ["Cl", "4i", 0.3796, 0, 0.1354], ["Cl", "8j", 0.2089, 0.3335, 0.6256], ["Cl", "8j", 0.1216, 0.1667, 0.8647]], "relaxed_in": "r²SCAN+rVV10", "starting_structure": "a calculated one from the Alexandria database"}, "ground_state": {"method": "r²SCAN+rVV10", "program": "dft", "energy_above_hull_meV_per_atom": 75, "magnetic_order": "ferromagnetic"}, "notes_on_the_results": {"notes": ["In 10²¹ V/m², Vzz comes out as +10.7 (asymmetry 0.36) at Pu1, +28.1 (asymmetry 0.11) at Pu2 and +10.2 (asymmetry 0.29) at Pu3. That isn't given as a value, since the f shell may be partly filled, and this calculation can't be relied on for which of its orbitals are filled.", "At Cl4, a coarser mesh of k-points changes the gradient by 6%.", "By Löwdin's projections, Cl1's p orbital along the axis of Vzz holds 1.84 electrons, and the two across it 1.77 each on average; Cl2's p orbital along the axis of Vzz holds 1.86 electrons, and the two across it 1.79 each on average; Cl3's p orbital along the axis of Vzz holds 1.83 electrons, and the two across it 1.77 each on average. These counts move charge from anions to cations, so they compare only between sites with like neighbours, and to about 0.03 electron. In our tests an imbalance of under 0.2 electron followed the gradient poorly.", "At Na, a coarser mesh of k-points may change the gradient by up to a quarter, or by 0.04 × 10²¹ V/m² where it is small.", "The remaining notes are on the crystal's structure and ground state.", "The crystal's relaxation moved far from the starting structure.", "The crystal's strongest bonds, judged by their lengths, formed layers before its relaxation, and now form a three-dimensional network."]}, "run_times": {"this_property": ["r²SCAN+rVV10 single point with electric field gradients, 2 runs (18 atoms, spin-polarised): 1.7 min (192 k-points) and 12 min (448 k-points) on 16 vCPUs.", "r²SCAN+rVV10 single point (18 atoms, 192 k-points, spin-polarised): 1.8 min on 16 vCPUs (AMD EPYC).", "Together these used 4.1 vCPU-hours."]}}